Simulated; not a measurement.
{"formula": "Zn8Ga6Al", "space_group": "R-3", "property": "optical response and colour of a metal", "method": {"name": "r²SCAN", "program": "dft", "known_error": "In our tests on 21 metals, its reflectance near 633 nm missed the measured one by 4 percentage points in the median, but by 19 to 28 in copper, TiN and AuAl₂, and in an earlier test by 38 in VN."}, "notes": ["The spectrum is that of independent particles, without local fields or spin–orbit coupling. The free electrons' damping isn't calculated, but taken as 0.1 eV. The transitions between bands are smeared by 0.1 eV, and their lifetimes, which would smooth peaks and dips, are left out.", "A reflectance is a flat surface's at normal incidence, and the colour is that of its mirror reflection in daylight. They and ε are means over polarisations. The film is free-standing and has that mean ε, and the sunlight is AM1.5G. The sphere is far smaller than the wavelength, and a value for a range is a mean over photon energy.", "The lowest plasmon is taken as the first energy at which ε₁ rises through zero with an ε₂ under 2, or under 5 if that zero is sharp. The strongest peak of energy loss can lie far higher. Over 8 eV ε₁ often grazes zero, so the plasmon can be many eV wide, and another zero could have counted. Its energy hasn't been tested against measurement."], "caution": "The crystal's structure or ground state is in some doubt; see the notes after the results.", "structure": {"cell": {"a": 8.493, "c": 12.116}, "sites": [["Zn", "6c", 0, 0, 0.2193], ["Zn", "18f", 0.0366, 0.4222, 0.5758], ["Ga", "18f", 0.0452, 0.2141, 0.411], ["Al", "3a", 0, 0, 0]], "relaxed_in": "r²SCAN", "starting_structure": "a calculated one from the Alexandria database"}, "values": {"unscreened_plasma_energy_of_free_electrons_eV": 6.3, "least_unscreened_plasma_energy_over_polarisations_eV": 6.06, "polarisation_of_plasmon_and_onset": "along c", "lowest_plasmon_eV": 13.49, "interband_onset_eV": null, "reflectance_percent": {"450 nm": 86, "550 nm": 86, "633 nm": 85, "650 nm": 84}, "permittivity_at_633_nm": {"ε1": -45, "ε2": 35}, "interband_ε2": {"0.5 eV": 191, "0.75 eV": 129, "1 eV": 104, "1.25 eV": 85, "1.5 eV": 66, "2 eV": 32, "3 eV": 8.8, "5 eV": 1.9}, "plasmonic_quality_−ε1/ε2_at_633_nm": 1.3, "colour_CIELAB": {"L*": 94, "a*": 0, "b*": 0, "C*": 1}, "sunlight_absorbed_by_an_opaque_piece_percent": 16, "daylight_through_a_10_nm_film_percent": 9, "width_of_hyperbolic_range_eV": 0.0, "absorption_of_a_small_sphere_in_water_um2_per_um3": {"400 to 700 nm": 4.1, "700 to 1350 nm": 1.3}, "mean_interband_ε2_from_800_to_2500_nm": 109}, "ground_state": {"method": "r²SCAN", "program": "dft", "energy_above_hull_meV_per_atom": 130, "magnetic_order": "none"}, "notes_on_the_results": {"notes": ["The free electrons' plasma energy is 6.30 eV (6.1 across c and 6.8 along c). The plasmon is given for light polarised along c, where the crystal conducts best. With the transitions between bands, the lowest plasmon lies at 13.49 eV, where that polarisation's ε₁ rises through zero and ε₂, with the free electrons' part, is 0.36.", "For light polarised along c, the ε₂ of the transitions between bands is already over 1 at 0.3 eV, the lowest energy that is looked at, so no onset is given. A clear window, in which it stays under 1 just above the plasmon, is looked for only where the plasmon lies under 5 eV.", "The absorption of a small sphere of it in water has no strong, clear peak between 0.5 and 5 eV, but rises to 51 μm² per μm³ by 5 eV. The sphere's plasmon needs ε₁ near −3.5 and a small ε₂.", "The remaining notes are on the crystal's structure and ground state.", "Started from a learned potential's guess instead, DFT relaxes the crystal into another form, with space group R-3m and 16.62 Å³ per atom, which is 36 meV per atom lower, and which the energy above the hull doesn't count."]}, "run_times": {"this_property": ["r²SCAN single point with independent-particle optics (15 atoms, 250 k-points, 166 bands, k·p interpolation between the k-points): 1.7 min on 16 vCPUs (Intel Xeon)."]}}